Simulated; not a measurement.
{"formula": "SiC", "crystal": "3C-SiC", "space_group": "F-43m", "property": "how much a point defect lowers the lattice thermal conductivity", "of": {"defect": "Sc on C's site", "site": "4c (0.25, 0.25, 0.25)", "charge": 1, "unpaired_electrons": 0, "guest's_distance_from_that_site_in_r²SCAN_Å": 1.35, "masses_amu": {"Sc": 45.0, "C": 12.0}, "1e20_per_cm3_as_percent_of_the_atoms": 0.1}, "series": ["Defects on C's site in 3C-SiC, at a charge of +1, as scatterers of heat", "Sc on C's site in 3C-SiC, at each charge, as a scatterer of heat", "Sc on C's site in different crystals, at a charge of +1, as a scatterer of heat"], "method": {"programs": "VASP 6.6.1 for the forces, phono3py 4.13 for three-phonon scattering and the Boltzmann equation, FourPhonon 1.3 for four-phonon scattering, and our own scripts for the sum over the three lowest branches, isotope scattering (by Tamura's formula), relaxations, force constants and T-matrix", "steps": ["The defect's spin and starting structure were taken from a separate search of ours in VASP, among several structures. By that search's energies in r²SCAN, set against HSE06's band edges, this is its stable charge for Fermi levels from 1.14 to 2.19 eV above the valence-band top, in a gap of 2.23 eV.", "It was relaxed in r²SCAN in supercells of 64 and 216 sites, and from r²SCAN's structure in HSE06 and in PBEsol in 64, each at that method's own lattice constants, in a uniform background charge. Since one k-point can distort a defect in the small supercell, r²SCAN relaxed it there with 4 symmetric ones, and the force that one alone then leaves was taken out of the other two methods' relaxations. Its distances and stretching constants are given for the large supercell in r²SCAN, and for the small one in the other two.", "In each of those, force constants were calculated for the guest and its first neighbours, and for any far-moved or spin-bearing atoms and their neighbours, by moves of ±0.02 Å, with symmetry used for equivalent atoms. In r²SCAN's small supercell that was done for the nearest 20 atoms, out to about the second neighbours, and every method takes the outer ones' part from there. HSE06 and PBEsol take the change from the small supercell to the large one from r²SCAN. Further out, to about 8 Å, the change in the force constants comes from the defect's strain and the pure crystal's third-order constants.", "Each phonon's rate of scattering is the T-matrix's, which holds to all orders for one defect in an endless crystal (after Mingo and others, 2010). It's averaged over the defect's orientations, multiplied by the concentration, and added to the phonon's other rates. A rate that is given for a frequency is a weighted mean over the phonons within about 12% of it, each scaled to it as the fourth power (or within about 20% and as the square, for the pure crystal's). So near a sharp resonance it can be far from the rate at that very frequency. Mass and bonds interfere, so their separate parts don't add up to the whole. A resonance here is a frequency at which one scattering channel's phase shift rises through an odd multiple of π/2, where that channel scatters as strongly as it can. It may be sharp or very broad, and is counted only if the shift goes on by at least 0.1π before it falls back. The shifts are found with the crystal's spectrum smoothed over about 0.2% of its highest frequency, so a resonance that needs a sharper feature of that spectrum, such as a flat band's edge, isn't counted. In 200 tests on coarser grids of frequencies and wavevectors, 96% gave the same result within 3%. In the others the lowest resonance moved by up to 60%, or was found on only one grid.", "The pure crystal was relaxed in each method, at 0 K and with no thermal expansion. HSE06's was relaxed in r²SCAN with the hybrid's change in the forces and stress added, as found in a supercell of 64 atoms.", "Its harmonic force constants come from moving each atom by ±0.02 Å, in r²SCAN in a supercell of 216 atoms. HSE06's and PBEsol's are those, plus the method's own difference from r²SCAN in 64 atoms. Each supercell has one k-point, away from Γ, and a cutoff of 420 eV. The dipoles' long-range part has VASP's Born charges in PBEsol, and the electronic permittivity in r²SCAN from our DFT code. It's multiplied by 1.02 in HSE06 and 0.92 in PBEsol, as fitted to their distant force constants.", "Its third- and fourth-order constants were fitted to the forces in small, randomly shaken supercells, in r²SCAN and in PBEsol. HSE06 has no fit of its own. It takes r²SCAN's, with the third order multiplied by 1.02, the ratio of the two methods' cubic forces in one shaken supercell.", "The conductivity is the lattice's alone, with three-phonon, four-phonon and natural isotope scattering, and is a mean over directions unless one is named. Relaxation times were summed over a mesh of 29,791 wavevectors, except in the three lowest branches, which our own script summed over 6,000 distinct ones that crowd towards Γ. There the three- and four-phonon rates are interpolated, with the three-phonon ones near Γ calculated on meshes two and four times as fine. For longer waves than were calculated, both are taken to fall as the square of the frequency. What the full solution of the Boltzmann equation adds to the relaxation times' result was taken from a mesh of 9,261 wavevectors, and the tunnelling between branches was added."], "known_error": "This method missed our pass mark against measurements at 300 K. For 11 impurities that give few free carriers, r²SCAN's added thermal resistivity is typically off by a factor of 1.6, either way, where the mark was 1.5. The worst three are off by 2.5 to 3, and the conductivity itself typically by 22%. Of 21 pairs of their samples that differ clearly, 15 are in the right order. A twelfth impurity gave no result. It's much worse for dopants that give free carriers. For five in Si, 3C-SiC and GaN, the measured added resistivity is typically four times r²SCAN's, and can be far more, probably because the carriers' own scattering is left out. So these values aren't those of a crystal with that many free carriers. The change in the force constants is cut off beyond the nearest atoms, in every method alike. Against r²SCAN's own forces for a frozen sound wave, on ten dopants, that put the bonds' part of the scattering off by about 10% in the middle of the acoustic band, and by a typical factor of 1.5 (2.7 at worst) at the lowest frequencies tested, either way. Against published calculations of 12 defects, r²SCAN's added resistivity is within 40% for nine. For three shallow dopants it's about two to four times smaller than theirs, which we haven't explained."}, "results": {"r²SCAN": {"mean_conductivity_at_300_K_without_free_carriers_W_per_m_K": {"pure": 477, "1e17 per cm³": 475, "1e18 per cm³": 455, "1e19 per cm³": 348, "1e20 per cm³": 171, "1e21 per cm³": 57.9}, "defects_per_cm3_that_lower_it_by": {"a tenth": 2.4e+18, "half": 4e+19}, "with_1e20_defects_per_cm3": {"fall_at_300_K_percent": 64, "added_thermal_resistivity_at_300_K_m_K_per_kW": 3.7, "conductivity_at_300_K_with_part_of_the_scattering_W_per_m_K": {"the change of mass alone": 290, "the change of the bonds alone": 186}, "other_conductivities_W_per_m_K": {"at 200 K": {"pure": 921, "with_defects": 252}, "at 400 K": {"pure": 317, "with_defects": 135}, "at 600 K": {"pure": 190, "with_defects": 97.6}, "with boundaries that limit free paths to 20 nm, at 300 K": {"pure": 37.9, "with_defects": 24.1}, "with boundaries that limit free paths to 100 nm, at 300 K": {"pure": 115, "with_defects": 45.5}, "with boundaries that limit free paths to 1000 nm, at 300 K": {"pure": 282, "with_defects": 78.1}}, "below_which_half_of_the_heat_is_carried_by_relaxation_times_at_300_K": {"frequency_THz": {"pure": 5.7}, "free_path_nm": {"pure": 470}}, "mean_scattering_rates_of_phonons_at_300_K_per_ns": {"2 THz": {"by_the_defects": 0.58, "by_their_mass_alone": 0.097, "by_their_bonds_alone": 0.45, "in_the_pure_crystal": 1.9}, "3 THz": {"by_the_defects": 3.6, "by_their_mass_alone": 0.57, "by_their_bonds_alone": 2.7, "in_the_pure_crystal": 9.2}, "4 THz": {"by_the_defects": 17, "by_their_mass_alone": 2.3, "by_their_bonds_alone": 11, "in_the_pure_crystal": 8.1}, "6 THz": {"by_the_defects": 300, "by_their_mass_alone": 23, "by_their_bonds_alone": 200, "in_the_pure_crystal": 25}, "8 THz": {"by_the_defects": 250, "by_their_mass_alone": 90, "by_their_bonds_alone": 230, "in_the_pure_crystal": 28}, "12 THz": {"by_the_defects": 200, "by_their_mass_alone": 34, "by_their_bonds_alone": 200, "in_the_pure_crystal": 100}}}, "lowest_resonance": {"frequency_THz": 6.4}, "the_guest's_neighbours": [{"to": "3 C", "distance_Å": 2.15, "stretching_constant_eV_per_Å2": 8.6}, {"to": "3 Si", "distance_Å": 2.32, "stretching_constant_eV_per_Å2": 15.1}, {"to": "1 Si", "distance_Å": 2.95, "stretching_constant_eV_per_Å2": 1.7}], "C's_neighbours_in_the_pure_crystal": [{"to": "4 Si", "distance_Å": 1.89, "stretching_constant_eV_per_Å2": 10.0}], "principal_stiffnesses_against_moving_that_atom_alone_eV_per_Å2": {"Sc": [23.8, 31.8, 31.8], "C in the pure crystal": [25.4, 25.4, 25.4]}}, "HSE06": {"mean_conductivity_at_300_K_without_free_carriers_W_per_m_K": {"pure": 517, "1e17 per cm³": 514, "1e18 per cm³": 492, "1e19 per cm³": 371, "1e20 per cm³": 178, "1e21 per cm³": 59.8}, "defects_per_cm3_that_lower_it_by": {"a tenth": 2.3e+18, "half": 3.6e+19}, "with_1e20_defects_per_cm3": {"fall_at_300_K_percent": 66, "added_thermal_resistivity_at_300_K_m_K_per_kW": 3.7, "conductivity_at_300_K_with_part_of_the_scattering_W_per_m_K": {"the change of mass alone": 308, "the change of the bonds alone": 193}, "other_conductivities_W_per_m_K": {"at 200 K": {"pure": 986, "with_defects": 259}, "at 400 K": {"pure": 344, "with_defects": 140}, "at 600 K": {"pure": 207, "with_defects": 102}, "with boundaries that limit free paths to 20 nm, at 300 K": {"pure": 39.1, "with_defects": 24.7}, "with boundaries that limit free paths to 100 nm, at 300 K": {"pure": 121, "with_defects": 46.9}, "with boundaries that limit free paths to 1000 nm, at 300 K": {"pure": 305, "with_defects": 81.0}}, "below_which_half_of_the_heat_is_carried_by_relaxation_times_at_300_K": {"frequency_THz": {"pure": 5.8}, "free_path_nm": {"pure": 510}}, "mean_scattering_rates_of_phonons_at_300_K_per_ns": {"2 THz": {"by_the_defects": 0.56, "by_their_mass_alone": 0.097, "by_their_bonds_alone": 0.43, "in_the_pure_crystal": 1.9}, "3 THz": {"by_the_defects": 3.5, "by_their_mass_alone": 0.57, "by_their_bonds_alone": 2.6, "in_the_pure_crystal": 8.5}, "4 THz": {"by_the_defects": 16, "by_their_mass_alone": 2.3, "by_their_bonds_alone": 11, "in_the_pure_crystal": 7.4}, "6 THz": {"by_the_defects": 270, "by_their_mass_alone": 24, "by_their_bonds_alone": 180, "in_the_pure_crystal": 22}, "8 THz": {"by_the_defects": 260, "by_their_mass_alone": 87, "by_their_bonds_alone": 230, "in_the_pure_crystal": 28}, "12 THz": {"by_the_defects": 210, "by_their_mass_alone": 34, "by_their_bonds_alone": 210, "in_the_pure_crystal": 91}}}, "lowest_resonance": {"frequency_THz": 6.5}, "the_guest's_neighbours": [{"to": "3 C", "distance_Å": 2.13, "stretching_constant_eV_per_Å2": 9.1}, {"to": "3 Si", "distance_Å": 2.3, "stretching_constant_eV_per_Å2": 15.9}, {"to": "1 Si", "distance_Å": 2.93, "stretching_constant_eV_per_Å2": 1.6}], "C's_neighbours_in_the_pure_crystal": [{"to": "4 Si", "distance_Å": 1.88, "stretching_constant_eV_per_Å2": 10.5}], "principal_stiffnesses_against_moving_that_atom_alone_eV_per_Å2": {"Sc": [24.9, 32.6, 32.6], "C in the pure crystal": [26.1, 26.1, 26.1]}}, "PBEsol": {"mean_conductivity_at_300_K_without_free_carriers_W_per_m_K": {"pure": 463, "1e17 per cm³": 460, "1e18 per cm³": 439, "1e19 per cm³": 329, "1e20 per cm³": 156, "1e21 per cm³": 53.1}, "defects_per_cm3_that_lower_it_by": {"a tenth": 2.2e+18, "half": 3.5e+19}, "with_1e20_defects_per_cm3": {"fall_at_300_K_percent": 66, "added_thermal_resistivity_at_300_K_m_K_per_kW": 4.2, "conductivity_at_300_K_with_part_of_the_scattering_W_per_m_K": {"the change of mass alone": 280, "the change of the bonds alone": 168}, "other_conductivities_W_per_m_K": {"at 200 K": {"pure": 892, "with_defects": 230}, "at 400 K": {"pure": 306, "with_defects": 122}, "at 600 K": {"pure": 182, "with_defects": 89.0}, "with boundaries that limit free paths to 20 nm, at 300 K": {"pure": 37.5, "with_defects": 23.7}, "with boundaries that limit free paths to 100 nm, at 300 K": {"pure": 113, "with_defects": 44.2}, "with boundaries that limit free paths to 1000 nm, at 300 K": {"pure": 279, "with_defects": 74.2}}, "below_which_half_of_the_heat_is_carried_by_relaxation_times_at_300_K": {"frequency_THz": {"pure": 5.5}, "free_path_nm": {"pure": 510}}, "mean_scattering_rates_of_phonons_at_300_K_per_ns": {"2 THz": {"by_the_defects": 0.69, "by_their_mass_alone": 0.11, "by_their_bonds_alone": 0.54, "in_the_pure_crystal": 2.6}, "3 THz": {"by_the_defects": 4.7, "by_their_mass_alone": 0.68, "by_their_bonds_alone": 3.4, "in_the_pure_crystal": 8.7}, "4 THz": {"by_the_defects": 24, "by_their_mass_alone": 2.8, "by_their_bonds_alone": 16, "in_the_pure_crystal": 7.2}, "6 THz": {"by_the_defects": 370, "by_their_mass_alone": 32, "by_their_bonds_alone": 260, "in_the_pure_crystal": 25}, "8 THz": {"by_the_defects": 220, "by_their_mass_alone": 77, "by_their_bonds_alone": 210, "in_the_pure_crystal": 32}, "12 THz": {"by_the_defects": 220, "by_their_mass_alone": 34, "by_their_bonds_alone": 220, "in_the_pure_crystal": 100}}}, "lowest_resonance": {"frequency_THz": 5.8}, "the_guest's_neighbours": [{"to": "3 C", "distance_Å": 2.13, "stretching_constant_eV_per_Å2": 8.8}, {"to": "3 Si", "distance_Å": 2.31, "stretching_constant_eV_per_Å2": 14.6}, {"to": "1 Si", "distance_Å": 2.95, "stretching_constant_eV_per_Å2": 1.2}], "C's_neighbours_in_the_pure_crystal": [{"to": "4 Si", "distance_Å": 1.89, "stretching_constant_eV_per_Å2": 10.1}], "principal_stiffnesses_against_moving_that_atom_alone_eV_per_Å2": {"Sc": [23.1, 30.5, 30.5], "C in the pure crystal": [24.3, 24.3, 24.3]}}}, "agreement": "At 300 K, 1e20 of these defects per cm³ lower the mean conductivity by 64% in r²SCAN, 66% in HSE06 and 66% in PBEsol. So the methods agree closely on the added resistivity, whose largest value is 1.15 times the smallest. Beside that of the C that it replaces, the guest's mean stiffness is 15% higher in r²SCAN, 15% higher in HSE06 and 15% higher in PBEsol. In every method the change of the bonds alone scatters more than that of mass. The lowest resonance is at 6.4 THz in r²SCAN, 6.5 THz in HSE06 and 5.8 THz in PBEsol.", "structure": {"host": {"cell_in_Å": {"r²SCAN": {"a": 4.354}, "HSE06": {"a": 4.344}, "PBEsol": {"a": 4.358}}, "sites_in_r²SCAN": [["Si", "4a", 0.0, 0.0, 0.0], ["C", "4c", 0.25, 0.25, 0.25]], "starting_structure": "a measured one from the Crystallography Open Database"}, "the_guest's_place_in_r²SCAN_as_fractions_of_the_cell": [0.428, 0.428, 0.429], "nearby_atoms_in_r²SCAN_in_Å_from_the_guest_with_x_along_a_and_y_in_the_plane_of_a_and_b": [["Sc", 0.0, 0.0, 0.0], ["C", 1.41, -0.83, 1.4], ["C", -0.83, 1.41, 1.4], ["C", 1.41, 1.41, -0.83], ["Si", 0.35, 0.35, -2.26], ["Si", 0.35, -2.26, 0.35], ["Si", -2.26, 0.35, 0.35], ["Si", 2.58, 0.3, 0.3], ["Si", 0.3, 0.3, 2.58], ["Si", 0.3, 2.58, 0.3], ["Si", -1.7, -1.7, -1.7]]}, "notes": {"on all the methods": ["These values are for this defect alone, spread at random, with no clusters or precipitates. The higher concentrations may be far more than the crystal can dissolve.", "A charged defect comes with free carriers or with other defects that balance its charge, and their own scattering is left out, as is any heat that carriers conduct. For a shallow dopant, the free carriers can scatter more than the dopant does.", "The charge's pull on the ions is included only within the supercell. In 16 tests in r²SCAN, carrying it on to 11 Å by Coulomb's law typically raised the added resistivity by about 10% (from −4 to +21%), so it's probably a little low here, unless other charges screen that pull. The rates at the lowest frequencies typically rose by half, and at most nearly threefold, while some others fell. In 56 more tests it moved the lowest resonance by over 10% in about a tenth, and at most by a factor of two.", "In r²SCAN the guest has moved 1.4 Å off the site of the C that it replaces, so it isn't a plain substitution, and is more like an interstitial beside a vacancy.", "Spin–orbit coupling is left out.", "In r²SCAN, the added resistivity at 1e20 per cm³ changes by 6.2% without the finest mesh of wavevectors, by relaxation times, and by 2.4% if the second neighbours' own force constants come from the strain alone.", "In the small supercell, one k-point leaves a force of up to 0.21 eV/Å in r²SCAN on the structure that was relaxed with several. So the defect feels its periodic images strongly there, and the other methods' differences from r²SCAN are less sure.", "The pure crystal's own force constants and scattering rates were calculated once beforehand, in 93 core-hours, which the runs below leave out.", "VASP prints its BRMIX warning once in a charged cell's first, rough run, since that starts from neutral atoms' density. That one is harmless."]}, "run_times": ["r²SCAN relaxation in VASP, 2 runs (64 to 216 atoms): 368 to 645 s each on 32 vCPUs (AMD EPYC).", "r²SCAN relaxation in VASP (64 atoms): 59 s on 16 vCPUs (AMD EPYC).", "r²SCAN force constants in VASP (64 atoms): 718 s on 16 vCPUs (AMD EPYC).", "the change in the force constants, and the supercell's stability, 4 runs: 1 to 2 s each on 4 vCPUs (AMD EPYC, Intel Xeon).", "r²SCAN force constants in VASP, 5 runs (216 atoms): 847 to 1,803 s each on 32 vCPUs (AMD EPYC, Intel Xeon).", "the T-matrix, and the Boltzmann equation in phono3py, 3 runs: 331 to 432 s each on 16 vCPUs (AMD EPYC, Intel Xeon).", "the scattering's phase shifts, for any resonances, 3 runs: 87 to 108 s each on 16 vCPUs (AMD EPYC).", "HSE06 relaxation in VASP (64 atoms): 226 s on 16 vCPUs (Intel Xeon).", "HSE06 force constants in VASP (64 atoms): 983 s on 16 vCPUs (Intel Xeon).", "PBEsol relaxation in VASP (64 atoms): 56 s on 16 vCPUs (AMD EPYC).", "PBEsol force constants in VASP (64 atoms): 356 s on 16 vCPUs (AMD EPYC)."]}